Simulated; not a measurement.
{"formula": "KNaGe2Cl6", "space_group": "C2/c", "property": "orbital make-up of the electronic states", "method": {"name": "r²SCAN+rVV10, with Löwdin's projections of the states", "program": "our DFT code", "known_error": "In our tests on 61 crystals, our DFT code and VASP agreed within 0.05 eV on a centre and 1 point on a share nine times in ten, but another choice of orbitals often changes a share by 10 to 60% of itself, and typically moves a centre by 0.1 eV, or by 0.3 for an early metal's d and 0.7 for a metal's p."}, "notes": ["Our DFT code projects the states on free atoms' orbitals, made orthogonal by Löwdin's method, and our own script averages over energy, so counts and shares are approximate.", "A shell's centre is the mean energy of the middle 80% of its filled states, over all its element's atoms, and its marks are the means around their 10% and 90% points. Its count includes its share of the bonds, so a formally empty shell has one too.", "Energies are from the valence-band top, and states are counted down to −17 eV. A shell may have gaps between its marks, so its centre is a mean and needn't be a level. Weight in a distant band can pull a mark far out, and the centre too.", "The shares of the highest filled and the lowest empty state are means over any states that are degenerate with them. Those within 0.3 eV can differ, since a flatter band nearby can outweigh that state.", "The rest of the states lies in shells that aren't named, such as most elements' outer s, or in no orbital, as between the atoms. Most metals' empty p shells aren't projected on, so their neighbours' counts and shares take in part of that weight.", "The remaining notes are on the crystal's structure and ground state.", "The gap of a halide in r²SCAN+rVV10 is typically 25 to 35% too narrow, by our tests."], "caution": "The crystal's structure or ground state is in some doubt; see the notes after the results.", "structure": {"cell": {"a": 10.464, "b": 13.181, "c": 9.632, "beta": 119.25}, "sites": [["K", "4e", 0, 0.007, 0.25], ["Na", "4e", 0, 0.713, 0.25], ["Ge", "8f", 0.1933, 0.3023, 0.2883], ["Cl", "8f", 0.0643, 0.1455, 0.5374], ["Cl", "8f", 0.2145, 0.3599, 0.0728], ["Cl", "8f", 0.2779, 0.1363, 0.299]], "relaxed_in": "r²SCAN+rVV10", "starting_structure": "a calculated one from the Alexandria database"}, "values": {"filled_shells": {"K 3p": {"electrons_per_atom": 6.0, "centre_eV": -12.13, "lower_mark_eV": -12.2, "upper_mark_eV": -12.1}, "Ge 4s": {"electrons_per_atom": 1.8, "centre_eV": -5.42, "lower_mark_eV": -10.9, "upper_mark_eV": -0.2}, "Ge 4p": {"electrons_per_atom": 1.7, "centre_eV": null, "lower_mark_eV": null, "upper_mark_eV": -0.5}, "Cl 3p": {"electrons_per_atom": 5.5, "centre_eV": -2.3, "lower_mark_eV": -4.2, "upper_mark_eV": -1.1}}, "shares_within_0.3_eV_of_the_valence_band_top_percent": {"Cl 3p": 54, "Ge 4s": 30, "Ge 4p": 15, "the rest": 2}, "shares_within_0.3_eV_of_the_conduction_band_bottom_percent": {"Ge 4p": 65, "Cl 3p": 18, "Ge 4s": 1, "the rest": 16}, "shares_of_the_highest_filled_state_percent": {"Cl 3p": 57, "Ge 4s": 29, "Ge 4p": 13, "the rest": 1}, "shares_of_the_lowest_empty_state_percent": {"Ge 4p": 64, "Cl 3p": 15, "the rest": 20}}, "ground_state": {"method": "r²SCAN+rVV10", "program": "our DFT code", "energy_above_hull_meV_per_atom": 40, "magnetic_order": "none"}, "notes_on_the_results": {"notes": ["Part of Ge 4p lies far down, among the s bands, which pull its lower mark down to −14.7 eV, and can pull its centre too, which comes out at −4.18 eV, so neither is given as a value.", "The highest energy at which K 3p holds most of the states is −12.06 eV, and the next band begins 4.80 eV above that.", "The remaining notes are on the crystal's structure and ground state.", "The crystal's relaxation moved far from the starting structure."]}, "run_times": {"this_property": ["Our DFT code, r²SCAN+rVV10 single point with density of states (20 atoms, 48 k-points, 448-point k-mesh for the density of states): 2.0 min on 16 vCPUs (Intel Xeon)."]}}